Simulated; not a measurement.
{"formula": "MgGa2S4", "space_group": "C2/c", "property": "the electronic and static permittivities, Born charges and optical vibrations at Γ", "method": {"name": "the dielectric response, starting from the crystal as relaxed in PBE0", "program": "our DFT code", "run_in": "PBE0", "by_quantity": ["birefringence: PBE0, of the electrons alone, at long wavelengths; in size", "refractive index: PBE0, of the electrons alone, at long wavelengths"], "in_general": "Perturbation theory gives the electronic permittivity and, except in most magnets, the Born charges. Where it can't take the ground state's functional, another stands in. Harmonic vibrations give the ions' part. Against measurements, r²SCAN's electronic permittivity was typically 5% off (HSE06's 2%), at worst 31% high or 66% low, and the top frequency 3%. Across 120 crystals, r²SCAN's static permittivity was typically 4% off below 20, and 21% above. Our DFT code gives the electrons' response and force constants. A repeat uses VASP. Our own scripts take slopes where runs give only forces or Berry phases, impose symmetry and sum rules, find the modes, and apply Gonze and Lee's formulas.", "caveats": ["Our DFT code calculated the response to a field and the vibrations at Γ by perturbation theory in PBE0, for the relaxed crystal. The force constants come from a coarser k-mesh than usual, and are corrected by the change that r²SCAN shows between the two. The field's k-mesh was a little too coarse. So the response is corrected by two thirds of the change that r²SCAN shows from that mesh to a converged one, since HSE06's electronic permittivity changed by about that share in our tests.", "Those differ slightly, which adds to the error of any difference between the runs, and can by itself fail a check."]}, "structure": {"cell": {"a": 12.923, "b": 22.659, "c": 6.413, "beta": 108.37}, "sites": [["Mg", "4e", 0, 0.0443, 0.25], ["Mg", "4e", 0, 0.2195, 0.25], ["Mg", "4e", 0, 0.8699, 0.25], ["Ga", "8f", 0.1868, 0.2995, 0.8544], ["Ga", "8f", 0.2128, 0.3746, 0.3849], ["Ga", "8f", 0.2175, 0.4597, 0.8863], ["S", "8f", 0.1045, 0.0442, 0.9788], ["S", "8f", 0.1066, 0.1331, 0.4796], ["S", "8f", 0.1173, 0.3032, 0.4896], ["S", "8f", 0.1285, 0.2175, 0.9966], ["S", "8f", 0.133, 0.3822, 0.0049], ["S", "8f", 0.1421, 0.4593, 0.5045]], "relaxed_in": "PBE0", "starting_structure": "a calculated one from the Materials Project"}, "values": {"electronic_permittivity": 4.93, "static_permittivity": 9.1, "refractive_index": 2.219, "birefringence": 0.084, "lowest_optical_vibration_at_Γ_in_cm⁻¹": 57, "highest_vibration_at_Γ_without_the_longitudinal_shift_in_cm⁻¹": 455, "highest_vibration_at_Γ_with_the_longitudinal_shift_in_cm⁻¹": 455}, "notes_on_the_results": {"notes": ["Our DFT code calculated the response to a field and the vibrations at Γ by perturbation theory in PBE0, for the relaxed crystal. The force constants come from a coarser k-mesh than usual, and are corrected by the change that r²SCAN shows between the two. The field's k-mesh was a little too coarse. So the response is corrected by two thirds of the change that r²SCAN shows from that mesh to a converged one, since HSE06's electronic permittivity changed by about that share in our tests. Uncorrected, its mean is 4.88.", "Electronic permittivity ε∞, with the ions held: 4.97 along b, and from 4.72 to 5.09 in the plane of a and c, with a mean of 4.93. Well below the gap and above the vibrations, the mean gives a refractive index of 2.219, and the birefringence is 0.084.", "Born charges in e, as means over directions, with their range over an element's sites: Mg +2.22 to +2.60, Ga +2.50 to +2.61, S −1.93 to −1.83.", "Static permittivity, with the ions free and the cell held: 9.38 along b, and from 8.69 to 9.29 in the plane of a and c, with a mean of 9.12. Of the 4.19 that the ions add to the mean, 0.29 comes from the vibration at 84 cm⁻¹ (kinetic energy 73% S and 20% Ga). The polar vibrations' mean frequency, weighted by what each adds and taken over inverse squares, is 182 cm⁻¹. That leaves out those under 84 cm⁻¹, which together add only 0.07.", "Optical vibrations at Γ, without the longitudinal shift, run from 57 to 455 cm⁻¹, and number 123. The lowest one's kinetic energy is 70% Ga and 30% S, and the highest one's 76% S and 24% Ga. With the field that a long polar wave brings, the polar vibrations reach 449 cm⁻¹ at most, so the highest frequency is still the 455 of one that isn't polar."]}, "run_times": {"this_calculation": ["Our DFT code, PBE0 DFPT Γ-point phonons with their ground state (42 atoms, 6 k-points): 6.0 h on 32 vCPUs (Intel Xeon).", "Our DFT code, r²SCAN DFPT Γ-point phonons with their ground state, 2 runs (42 atoms): 79 s (6 k-points) and 2.8 min (20 k-points) on 16 vCPUs (AMD EPYC).", "Our DFT code, PBE0 single point (42 atoms, 9 k-points): 65 s on 16 vCPUs (AMD EPYC).", "Our DFT code, PBE0 DFPT permittivity and Born charges with their ground state (42 atoms, 9 k-points): 19 min on 32 vCPUs (AMD EPYC).", "Our DFT code, r²SCAN DFPT permittivity and Born charges with their ground state (42 atoms, 9 k-points): 5.1 min on 16 vCPUs (Intel Xeon).", "Our DFT code, r²SCAN DFPT permittivity and Born charges with their ground state (42 atoms, 20 k-points, further k-points of its own for the field's response): 3.2 min on 16 vCPUs (AMD EPYC).", "Together these used 206 vCPU-hours."]}}